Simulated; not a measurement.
{"material": "amorphous Ge₁₂Sn₁₁Te₃₉Se₃₈", "nominal_atomic_percent": {"Ge": 12.0, "Se": 38.0, "Sn": 11.0, "Te": 39.0}, "how_its_cells_were_made": "A learned potential (a NEP) cooled 6 melts of about 100 atoms (starting temperature 1200 K) at 0.7 K/ps, under 0.3 GPa, and another, PET-MAD, annealed them. VASP, in r²SCAN+rVV10 without spin, then relaxed each glass's atoms and volume at 0 K. The melts were cooled under a load, which was chosen to bring six trial glasses near their measured densities. So fast a quench leaves more disorder than a real glass has, and the composition may really crystallise or unmix.", "cell": "Number 6 of 6. One cell's values scatter about the glass's.", "atoms_in_the_cell": {"Ge": 12, "Se": 38, "Sn": 11, "Te": 39}, "structure": {"method": "A learned potential's quench, last relaxed in r²SCAN+rVV10 by our DFT code.", "cubic_cell_side_angstrom": 14.924, "positions_angstrom": {"Ge": [[5.61, 13.08, 14.83], [10.44, 8.07, 3.49], [10.49, 7.18, 11.29], [2.21, 9.21, 5.06], [3.67, 2.45, 8.77], [13.38, 13.89, 3.68], [11.31, 12.33, 12.61], [9.8, 4.38, 4.13], [8.05, 9.3, 5.89], [5.26, 3.57, 11.89], [4.09, 0.96, 14.14], [0.53, 4.3, 1.51]], "Se": [[1.68, 2.62, 2.76], [9.4, 10.5, 7.4], [5.01, 4.09, 7.71], [11.81, 14.68, 12.62], [7.9, 7.07, 6.6], [8.9, 12.09, 12.51], [4.86, 14.91, 1.3], [2.01, 8.9, 13.27], [11.93, 8.7, 1.78], [13.55, 11.54, 3.24], [13.14, 0.23, 1.67], [12.16, 11.67, 14.73], [5.78, 10.05, 5.85], [1.84, 5.86, 0.35], [2.48, 11.49, 5.61], [5.95, 5.8, 11.4], [1.77, 2.16, 7.41], [7.78, 12.44, 0.74], [4.54, 1.22, 4.88], [12.35, 11.57, 10.67], [4.69, 0.33, 9.01], [13.84, 3.6, 14.83], [4.39, 11.02, 0.12], [0.65, 14.47, 4.41], [11.71, 8.03, 5.47], [3.12, 3.0, 11.04], [10.01, 5.12, 12.41], [11.36, 8.47, 13.02], [9.16, 4.27, 8.49], [8.56, 8.15, 10.33], [1.92, 13.0, 1.26], [5.01, 3.2, 14.22], [8.79, 9.78, 3.64], [9.07, 6.27, 2.89], [7.01, 2.27, 10.95], [7.61, 3.91, 5.01], [11.39, 4.5, 5.82], [1.56, 9.22, 2.81]], "Sn": [[6.03, 0.35, 6.82], [0.8, 0.36, 1.75], [10.31, 6.41, 7.27], [11.35, 10.86, 5.46], [8.12, 4.59, 10.75], [14.61, 6.02, 13.68], [1.18, 11.81, 3.39], [13.42, 9.32, 11.47], [8.07, 9.61, 12.42], [6.58, 2.31, 3.1], [3.4, 3.51, 5.74]], "Te": [[14.85, 3.71, 10.82], [2.06, 7.57, 9.43], [4.9, 10.5, 2.57], [1.78, 10.46, 10.98], [7.52, 12.85, 6.88], [14.21, 10.19, 14.23], [8.53, 0.22, 4.21], [0.64, 5.23, 8.59], [1.14, 12.35, 13.03], [5.49, 7.18, 2.68], [8.67, 1.75, 6.67], [9.99, 0.01, 8.69], [12.44, 6.28, 1.02], [1.07, 14.28, 10.99], [12.37, 1.35, 8.47], [0.35, 8.11, 6.55], [14.06, 5.68, 3.24], [5.86, 6.93, 14.83], [13.97, 13.25, 7.34], [5.34, 9.99, 11.89], [1.6, 12.61, 8.9], [4.5, 4.58, 2.82], [5.43, 9.66, 9.13], [1.75, 5.81, 5.14], [2.57, 6.69, 12.02], [10.8, 2.84, 2.34], [12.18, 7.13, 9.28], [8.49, 0.73, 14.89], [6.5, 12.21, 9.34], [4.29, 7.75, 5.74], [12.2, 3.17, 10.59], [6.73, 12.6, 3.06], [11.71, 14.17, 5.64], [9.5, 0.74, 12.33], [8.36, 8.05, 14.73], [1.48, 1.16, 13.93], [8.6, 3.39, 0.78], [13.49, 10.54, 7.52], [5.11, 14.1, 12.49]]}}, "density": {"method": "The volume that VASP's r²SCAN+rVV10 gave after the learned potential's quench.", "known_error": "It was about 4% under the measured density in 32 chalcogenide glasses and films.", "g_per_cm3": 5.07}, "thermal_conductivity": {"method": "Calculated by the harmonic theory of Allen and Feldman, in r²SCAN+rVV10 without spin, by our plane-wave PAW DFT code. That relaxed the cell's atoms again at its volume, to 0.003 eV/Å, and found its force constants by perturbation theory, at 300 eV and Γ. They were interpolated to 4×4×4 wavevectors. The long-ranged forces of the Born charges are left out in this cell, where the filled and empty levels at that k-point, which may be a defect's, lie within 0.5 eV, and the levels there are smeared by 0.05 eV. A mode's diffusivity sums its couplings to the others by the heat flux, and we gave that sum's delta function a Gaussian's standard deviation of 0.31 meV, which is four spacings of the lower half of the modes. The modes have Bose–Einstein statistics, and the structure is frozen at every temperature. Anharmonicity, the long free paths of sound waves, any electrons' heat and a film's interfaces are left out.", "known_error": "It usually reads low, and it failed its check on changes. For about 35 chalcogenide glasses and films at room temperature, it gave a median of about 0.75 of the measured value, and 0.6 to 1.15 for eight in ten. Most bulk selenides read about 0.7, as did Ge₂Sb₂Te₅, the best-measured film, while one laboratory's films and two Te-rich glasses mostly read high. It followed the changes among bulk Ge–Ga–Se glasses, but among like tellurides it did worse than assuming none. Other temperatures are unchecked, and many such glasses soften or crystallise below 600 K.", "cautions": ["Some of these results are doubtful; see the notes after them."], "at_300_k_w_per_m_k": 0.128, "along_x_y_and_z_at_300_k_w_per_m_k": [0.118, 0.145, 0.122], "by_temperature_w_per_m_k": {"100 K": 0.121, "150 K": 0.125, "200 K": 0.127, "250 K": 0.128, "300 K": 0.128, "400 K": 0.129, "500 K": 0.129, "600 K": 0.129}, "notes_on_the_results": {"cautions": ["In this cell, some interpolated modes away from Γ are imaginary, and are left out."]}}, "run_times": ["r²SCAN+rVV10 relaxation, perturbation theory and Allen–Feldman sums in our DFT code (100 atoms): 2,366 s on 16 vCPUs (AMD EPYC)."]}